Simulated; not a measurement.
{"formula": "Ti2Co", "space_group": "Cmcm", "property": "electric field gradients and quadrupole couplings", "method": {"name": "r²SCAN", "program": "dft", "known_error": "In our tests on 74 crystals, 83 quadrupole couplings of various elements lay typically 10% from the measured ones, and within 25% four times in five, though small ones can be far off."}, "notes": ["The gradients are for atoms at rest. Vzz is the tensor's principal value of largest size. A coupling is the size of eQVzz/h, for the isotope's tabulated quadrupole moment Q (Stone, IAEA, INDC(NDS)-0833, 2021). A site's number counts its element's sites in the structure's order.", "The remaining notes are on the crystal's structure and ground state.", "r²SCAN puts the magnetic metals Cr, Fe and Co too low in energy beside many of their compounds, so one that has been made can seem unstable, most of all where that element is among its competing phases."], "caution": "Some of these results are doubtful; see the notes after them.", "values": {"sites": {"Ti1": {"Vzz_1e21_V_per_m2": 3.67, "asymmetry": 0.48, "isotope": "49Ti", "quadrupole_coupling_size_MHz": 21.9, "highest_NQR_line_MHz": 4.59}, "Ti2": {"Vzz_1e21_V_per_m2": 1.63, "asymmetry": 0.61, "isotope": "49Ti", "quadrupole_coupling_size_MHz": 9.71, "highest_NQR_line_MHz": 2.0}, "Ti3": {"Vzz_1e21_V_per_m2": 4.43, "asymmetry": 0.12, "isotope": "49Ti", "quadrupole_coupling_size_MHz": 26.5, "highest_NQR_line_MHz": 5.66}, "Co": {"Vzz_1e21_V_per_m2": 2.55, "asymmetry": 0.58, "Vzz_axis": "towards a neighbouring Ti", "isotope": "59Co", "quadrupole_coupling_size_MHz": 25.9, "highest_NQR_line_MHz": 5.35}}}, "structure": {"cell": {"a": 5.058, "b": 8.301, "c": 8.245}, "sites": [["Ti", "4a", 0, 0, 0], ["Ti", "4c", 0, 0.2143, 0.25], ["Ti", "8f", 0, 0.335, 0.571], ["Co", "8g", 0.2472, 0.4509, 0.25]], "relaxed_in": "r²SCAN", "starting_structure": "a calculated one from the Open Quantum Materials Database"}, "ground_state": {"method": "r²SCAN", "program": "dft", "energy_above_hull_meV_per_atom": 82, "magnetic_order": "none"}, "notes_on_the_results": {"notes": ["By Löwdin's projections, Co's d orbitals hold 7.92 electrons, and dxy + dx²−y² − (dxz + dyz)/2 − dz² is −0.02, with z along the axis of Vzz. These counts move charge from anions to cations, so they compare only between sites with like neighbours, and to about 0.03 electron. A positive imbalance makes Vzz more positive, but uneven p orbitals, which aren't counted, often outweigh it.", "At Ti1, Ti2 and Ti3, a coarser mesh of k-points may change the gradient by up to a quarter, or by 0.04 × 10²¹ V/m² where it is small.", "The remaining notes are on the crystal's structure and ground state.", "Another structure of this formula, one built by analogy with a form of Ti₂Rh, in space group I4/mmm, lies 68 meV per atom below the crystal.", "Another structure of this formula, one from the Materials Project in space group Fd-3m, lies 17 meV per atom below the crystal."]}, "run_times": {"this_property": ["r²SCAN single point with electric field gradients (12 atoms, 1,080 k-points): 34 s on 16 vCPUs (Intel Xeon).", "r²SCAN single point with electric field gradients (12 atoms, 500 k-points): 57 s on 4 vCPUs (Intel Xeon).", "r²SCAN single point (12 atoms, 500 k-points): 79 s on 4 vCPUs (Intel Xeon).", "Together these used 18 vCPU-minutes."]}}